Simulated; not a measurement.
{"formula": "La5ZnGa2", "space_group": "I4/mcm", "property": "a calculation that gave no result", "of": {"calculation": "magnetocrystalline anisotropy", "settings": {"functional": "r2SCAN", "self-consistent": false}}, "method": {"name": "magnetocrystalline anisotropy, for the crystal as relaxed in r²SCAN", "program": "dft"}, "caution": "The crystal's structure or ground state is in some doubt; see the notes after the results.", "structure": {"cell": {"a": 7.974, "c": 15.076}, "sites": [["La", "4c", 0, 0, 0], ["La", "16l", 0.1765, 0.6765, 0.1502], ["Zn", "4a", 0, 0, 0.25], ["Ga", "8h", 0.3863, 0.8863, 0]], "relaxed_in": "r²SCAN", "starting_structure": "a calculated one from the Alexandria database"}, "ground_state": {"method": "r²SCAN", "program": "dft", "energy_above_hull_meV_per_atom": 41, "magnetic_order": "ferromagnetic", "kind_of_order_is_decided_in_this_method": false}, "notes_on_the_results": {"notes": ["The anisotropy is not settled, since the spins' response to spin–orbit coupling could not be solved.", "The remaining notes are on the crystal's structure and ground state.", "Started from a learned potential's guess instead, DFT relaxes the crystal into another form, with space group I4/mcm and 29.32 Å³ per atom, which is 22 meV per atom lower, and which the energy above the hull doesn't count.", "DFT often gives a metal weak moments that the real one lacks, so this one's may not be real."]}, "run_times": {"this_calculation": ["r²SCAN single point with force-theorem magnetic anisotropy, stopped by an error, 2 runs (16 atoms, 75 k-points, spin-polarised): 58 to 98 s each on 16 vCPUs (AMD EPYC)."]}}